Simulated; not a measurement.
{"formula": "Ca2Pd3Ga4Sn", "space_group": "P-4m2", "property": "plasma frequency and Fermi velocity", "method": {"name": "r²SCAN", "program": "The DFT code and BoltzTraP2 26.3.1", "known_error": "In our tests on 28 metals, its plasma frequencies missed the measured ones by 13% in the median and were mostly too high, most of all in the magnets Fe and FeSn, at 1.7 and 2.6 times the measured."}, "notes": ["BoltzTraP2 interpolated the bands from 654 irreducible k-points. The sums over the Fermi surface are at 300 K, without spin–orbit coupling. The plasma frequency is Drude's, unscreened. All electrons are taken to have one mean free path λ, which isn't calculated. Correlations that make electrons heavier are left out."], "structure": {"cell": {"a": 4.222, "c": 11.061}, "sites": [["Ca", "2g", 0, 0.5, 0.2598], ["Pd", "1a", 0, 0, 0], ["Pd", "2g", 0, 0.5, 0.6259], ["Ga", "1c", 0.5, 0.5, 0.5], ["Ga", "1d", 0, 0, 0.5], ["Ga", "2g", 0, 0.5, 0.8484], ["Sn", "1b", 0.5, 0.5, 0]], "relaxed_in": "r²SCAN", "starting_structure": "a calculated one from the Alexandria database"}, "values": {"plasma_frequency_eV": 5.2, "rms_fermi_velocity_1e5_m_per_s": 6.99, "resistivity_times_mean_free_path_1e-16_ohm_m2": 12.9, "lowest_plasma_frequency_eV": 3.06, "highest_plasma_frequency_eV": 5.99, "resistivity_times_mean_free_path_along_best_axis_1e-16_ohm_m2": 9.66, "resistivity_times_mean_free_path_along_worst_axis_1e-16_ohm_m2": 39.5}, "ground_state": {"method": "r²SCAN", "program": "dft", "energy_above_hull_meV_per_atom": 48, "magnetic_order": "none"}, "notes_on_the_results": {"notes": ["The plasma frequency is 5.99 eV in the ab plane and 3.06 along c, with a root mean square of 5.20. On their own k-mesh, these sums have 0.42 states per eV and atom at the Fermi level.", "The resistivity times λ is 9.66 × 10⁻¹⁶ Ω m² in the ab plane and 39.5 along c, with a harmonic mean of 12.9."]}, "run_times": {"this_property": ["r²SCAN single point with band energies (10 atoms, 256 k-points, bands at 50 k-points): 24 s on 4 vCPUs (AMD EPYC).", "r²SCAN single point with band energies, 6 runs (10 atoms, 256 k-points): from 16 s (bands at 105 k-points) to 39 s (bands at 320 k-points) on 16 vCPUs (AMD EPYC), summing to 3.0 min.", "BoltzTraP2, band interpolation and Boltzmann transport, 4 runs (10 atoms, 7 bands): from 5 s (50 irreducible k-points) to 9 s (654 irreducible k-points) on 4 vCPUs (AMD EPYC), summing to 25 s.", "Together these used 51 vCPU-minutes."]}}